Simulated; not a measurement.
{"formula": "La2NiRhO6", "space_group": "P2_1/c", "property": "refractive index and optical absorption", "method": {"name": "r²SCAN+U by independent particles, moved to HSE06's gap, without excitons, local fields, phonons or spin–orbit coupling", "program": "dft", "known_error": "We have no test on magnets, and in our tests on 54 other crystals with direct gaps over 1.2 eV, it missed the refractive index measured below the gap by 3% on average."}, "notes": ["The onsets share the error of HSE06's gap. In our tests on 44 magnetic insulators of 3d metals, HSE06 missed the measured gap, mostly an edge of absorption, by 0.7 eV on average, and was usually too wide.", "The remaining notes are on the crystal's structure and ground state.", "r²SCAN+U can choose the wrong magnetic order, or give one to a crystal that really has none."], "caution": "Some of these results are doubtful; see the notes after them.", "values": {"refractive_index_at_long_wavelengths": 2.64, "electronic_permittivity": 6.96, "refractive_index_at_589_nm": 1.87, "refractive_index_at_589_nm_by_polarisation": {"along b": 1.49, "at 59° from c": 1.85, "at 24° from a": 2.2}, "birefringence_at_long_wavelengths": 0.266, "birefringence_at_589_nm": 0.707, "abbe_number": null, "onset_of_direct_absorption_at_1_per_μm_eV": 1.65, "onset_above_band_gap_eV": 0.01, "onset_of_direct_absorption_at_10_per_μm_eV": 1.68, "direct_absorption_at_589_nm_per_μm": 19, "efficiency_of_an_ideal_solar_cell_0.5_μm_thick_by_direct_absorption_percent": 27.9}, "structure": {"cell": {"a": 5.567, "b": 5.636, "c": 9.562, "beta": 125.03}, "sites": [["La", "4e", 0.2377, 0.0455, 0.7484], ["Ni", "2a", 0, 0, 0], ["Rh", "2d", 0.5, 0, 0.5], ["O", "4e", 0.1604, 0.2076, 0.4531], ["O", "4e", 0.2576, 0.7134, 0.4587], ["O", "4e", 0.3353, 0.0164, 0.2533]], "relaxed_in": "r²SCAN+U (U = 2.4 eV on Ni)", "starting_structure": "a calculated one from the Materials Project"}, "ground_state": {"method": "r²SCAN+U", "program": "dft", "energy_above_hull_meV_per_atom": 0, "magnetic_order": "antiferromagnetic"}, "notes_on_the_results": {"notes": ["Every transition is moved up by 1.35 eV, which makes the least direct gap 1.65 eV, as in HSE06. That is also its band gap, to within 0.02 eV.", "The transition across r²SCAN+U's least direct gap is weak: its Kane energy 2|p|²/m is 0.02 eV, as a mean over polarisations. That is summed over the 2 transitions within about 0.03 eV of the lowest. No transition at that point up to 3.0 eV higher has a mean Kane energy of 1 eV. But absorption is strong just above that gap, so the transition across the least direct gap doesn't describe the edge.", "The polarisations' onsets lie close together: their spread, from where one reaches 1 per μm to where all do, is 0.02 eV.", "Up to 9 eV, the mean ε₂, smoothed by 0.1 eV, has 5 peaks, of which the lowest in energy and the most prominent are 9.3 at 1.8 eV, 2.4 at 3.2 eV, 2.4 at 3.8 eV and 5.8 at 5.3 eV.", "Light of 589 nm lies above the direct gap, so the index there is the real part of a complex one, which we haven't tested and which can change fast with the wavelength. The mean index rises by 0.5042 from 656 to 486 nm, for an Abbe number of 1.6, which doesn't count, since the crystal absorbs at or near those wavelengths.", "Sunlight (AM1.5G) offers 24.5 mA/cm² above the band gap of 1.64 eV, of which a film 500 nm thick on a mirror, with no reflection at its front, absorbs 22.7. With only the radiative loss of a perfect absorber with that gap, a film's efficiency would be 27.9%. That is as uncertain as the absorption near the edge.", "The shift exceeds the gap that it corrects, so the strength of the absorption near the edge is uncertain. Where that absorption is strong, the index is uncertain too, even at long wavelengths. In a magnet one shift for all transitions is crude, and those within an ion's own shell, which colour many such crystals, are missing. Its magnetic order, with its orbitals, has less symmetry than the given structure, and so adds to any difference between polarisations. Domains, or warmth, would average that part out. r²SCAN+U misplaces the f levels of La, so the transitions from or to them are unreliable.", "HSE06 can hold up moments and open a false gap in a compound of a 4d or 5d metal that is really a metal, as many ruthenates and molybdates are.", "The remaining notes are on the crystal's structure and ground state.", "In its magnetic order, a distortion shifts atoms by up to 0.02 Å, which is averaged out in the structure that is given.", "The crystal has moments on Rh, which has no U, and in our tests on such compounds so narrow a gap in r²SCAN+U was typically a seventh of HSE06's.", "The ground state leaves out spin–orbit coupling, which is strong on Rh, and can change or remove the moments, and with them the order and any gap."]}, "run_times": {"this_property": ["HSE06 single point with band energies (40 atoms, 18 k-points, bands at 7 k-points, spin-polarised): 2.5 min on 32 vCPUs (AMD EPYC).", "r²SCAN+U single point with independent-particle optics (40 atoms, 80 k-points, 432 bands, k·p interpolation between the k-points, spin-polarised): 5.8 min on 16 vCPUs (AMD EPYC).", "r²SCAN+U single point with independent-particle optics (40 atoms, 80 k-points, 1 k-point for the optics, 182 empty bands, spin-polarised): 5.3 min on 16 vCPUs (AMD EPYC).", "Together these used 4.3 vCPU-hours."]}}